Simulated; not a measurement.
{"formula": "Eu2(CN2)F2", "space_group": "P-3m1", "property": "electric field gradients and quadrupole couplings", "method": {"name": "r²SCAN", "program": "dft", "known_error": "In our tests on 74 crystals, none a known magnet or with a U, 83 quadrupole couplings lay typically 10% from the measured ones, but small ones can be far off, and in four salts with nearly degenerate d orbitals Fe's Mössbauer splittings were mostly 1.6 to 3 times too large."}, "notes": ["The gradients are for atoms at rest. Vzz is the tensor's principal value of largest size. A coupling is the size of eQVzz/h, for the isotope's tabulated quadrupole moment Q (Stone, IAEA, INDC(NDS)-0833, 2021).", "Spin–orbit coupling is left out, which can move the gradients at and beside Eu. In our tests it moved some heavy elements' by next to nothing, and Bi's in Bi₂Se₃ by over half.", "We haven't compared a gradient at Eu with measurement, so the known error doesn't cover it.", "The gradients are those of the magnetic state, whose order, uneven filling of the orbitals or slight distortion can give a site a gradient or an asymmetry that the structure's symmetry forbids. Where it makes a site's atoms differ, the largest is given. An NQR line leaves out the hyperfine field of that order, which would split it.", "The remaining notes are on the crystal's structure and ground state.", "r²SCAN can make the volume of a compound of divalent Eu 5% too small.", "r²SCAN puts europium's filled 4f states too high, so the real gap may be much wider than r²SCAN's.", "r²SCAN can choose the wrong magnetic order, or give one to a crystal that really has none."], "caution": "The crystal's structure or ground state is in some doubt; see the notes after the results.", "structure": {"cell": {"a": 4.012, "c": 8.296}, "sites": [["Eu", "2d", "1/3", "2/3", 0.2945], ["C", "1a", 0, 0, 0], ["N", "2c", 0, 0, 0.1486], ["F", "2d", "1/3", "2/3", 0.5948]], "relaxed_in": "r²SCAN", "starting_structure": "a calculated one, made by putting other elements into a structure from the Materials Project or the Crystallography Open Database and relaxing it with the learned potential PET-OMat"}, "values": {"sites": {"Eu": {"Vzz_1e21_V_per_m2": 7.55, "asymmetry": 0.0, "isotope": "151Eu", "quadrupole_coupling_size_MHz": 165, "highest_NQR_line_MHz": 49.5}, "C": {"Vzz_1e21_V_per_m2": -4.06, "asymmetry": 0.0}, "N": {"Vzz_1e21_V_per_m2": 1.43, "asymmetry": 0.0, "Vzz_axis": "along c (towards a neighbouring C)", "isotope": "14N", "quadrupole_coupling_size_MHz": 0.707, "highest_NQR_line_MHz": 0.53}, "F": {"Vzz_1e21_V_per_m2": -0.052, "asymmetry": 0.0}}}, "ground_state": {"method": "r²SCAN", "program": "dft", "energy_above_hull_meV_per_atom": 13, "magnetic_order": "ferromagnetic", "kind_of_order_is_decided_in_this_method": false}, "notes_on_the_results": {"notes": ["By Löwdin's projections, N's p orbital along the axis of Vzz holds 1.32 electrons, and the two across it 1.40 each on average. These counts move charge from anions to cations, so they compare only between sites with like neighbours, and to about 0.03 electron. In our tests an imbalance of under 0.2 electron followed the gradient poorly.", "The remaining notes are on the crystal's structure and ground state.", "The magnetic order is undecided, since the lowest states are too close to rank with confidence."]}, "run_times": {"this_property": ["r²SCAN single point with electric field gradients (7 atoms, 450 k-points, spin-polarised): 65 s on 4 vCPUs (Intel Xeon).", "r²SCAN single point (7 atoms, 450 k-points, spin-polarised): 60 s on 4 vCPUs (Intel Xeon).", "Together these used 8.3 vCPU-minutes."]}}